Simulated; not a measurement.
{"formula": "HfO2", "space_group": "P2_1/c", "property": "point defect", "of": {"defect": "O vacancy", "site": ["O", "4e", 0.4302, 0.1667, 0.6556]}, "method": {"name": "r²SCAN supercell at one k-point, searched from several starting structures in PBEsol, relaxed in VASP, given its energies by single points in our DFT code, corrected for its size, and set against HSE06's band edges, with VASP's changes of energy in a larger supercell of 144 atoms", "program": "VASP 6.6.1 for the supercells' structures, with our DFT code for their energies, our DFT code for the band edges and the permittivity, and pydefect 0.10.1 for the correction", "known_error": "Seven anion vacancies' levels were 0.6 eV from measured ones on average; formation energies were 0.5 eV off for Schottky and Frenkel pairs, nearly all in halides, and a like calculation of neutral oxygen vacancies was 0.8 eV off; those tests had no larger supercell. All those tests but the oxygen vacancies' had VASP's energies for the supercells, and not our DFT code's. The cells weren't relaxed again in our DFT code, which would usually change the energies only slightly. A capture's relaxation and emission peak are more sensitive to that."}, "notes": ["The remaining notes are on the crystal's structure and ground state.", "The gap in r²SCAN is typically 20 to 30% too narrow, by our tests."], "caution": "Some of these results are doubtful; see the notes after them.", "structure": {"cell": {"a": 5.115, "b": 5.181, "c": 5.296, "beta": 99.48}, "sites": [["Hf", "4e", 0.2238, 0.0419, 0.2918], ["O", "4e", 0.0519, 0.7424, 0.5216], ["O", "4e", 0.4302, 0.1667, 0.6556]], "relaxed_in": "r²SCAN", "starting_structure": "a measured one from the Crystallography Open Database"}, "values": {"host_band_gap_eV": 5.69, "stable_charges": [2, 1, 0, -1, -2], "further_charges_may_be_stable": true, "transition_levels": [{"charges": "+2/+1", "above_valence_band_eV": 3.54, "below_conduction_band_eV": 2.15}, {"charges": "+1/0", "above_valence_band_eV": 4.07, "below_conduction_band_eV": 1.62}, {"charges": "0/-1", "above_valence_band_eV": 5.28, "below_conduction_band_eV": 0.41}, {"charges": "-1/-2", "above_valence_band_eV": 5.5, "below_conduction_band_eV": 0.19}], "formation_energy_with_fermi_level_at_valence_band_top_eV": {"+2": -6.43, "+1": -2.89, "0": 1.18, "-1": 6.46, "-2": 11.96}, "formation_energy_with_fermi_level_in_mid_gap_eV": -0.74, "growth_for_these_energies": {"favours_the_defect": "most", "chemical_potentials_from_elements_at_0_K_eV": {"O": -5.67}, "in_equilibrium_with": ["solid Hf₆O (structure by analogy)"]}, "opposite_growth": {"chemical_potentials_from_elements_at_0_K_eV": {"O": -1.1}, "in_equilibrium_with": ["O₂ gas at 1000 K and 1 bar"], "adds_to_formation_energy_eV": 4.57}, "unpaired_electrons": {"+2": 0, "+1": 1, "0": 0, "-1": 1, "-2": 0}, "capture_of_a_carrier": {"charge_before": 1, "captures": "hole", "zero_phonon_line_eV": 3.54, "relaxation_energy_eV": null, "mean_phonon_energy_meV": null, "huang_rhys_factor": null, "classical_barrier_to_nonradiative_capture_eV": null, "emission_peak_if_radiative_eV": null, "emission_width_at_300_K_eV": null}}, "ground_state": {"method": "r²SCAN", "program": "our DFT code", "energy_above_hull_meV_per_atom": 0, "magnetic_order": "none"}, "notes_on_the_results": {"notes": ["Charges from +2 to −2 were calculated, in a supercell of 72 atoms whose images lie 9.5 Å apart. There, at one mean-value k-point, away from Γ, VASP relaxed 25 defect structures with PBEsol, and then, with r²SCAN, the best at each charge that the defect held. A relaxation stops, often at its first step in the second functional, once it is predicted to gain under 4 meV more in the first or 8 meV in the second, and that gain is counted. One that runs out of steps may have up to 50 meV left. The size correction (after Kumagai and Oba) uses a static permittivity of 15 to 20 by axis. Each of two sites of O had its own search through the charges. The numbers here are for the site O2, on which the defect costs least in r²SCAN, to within 0.1 eV, in mid-gap.", "Aligned by the mean electrostatic potential, HSE06's valence-band top lies 0.69 eV below r²SCAN's, and its conduction-band bottom 0.45 eV above r²SCAN's, whose gap is 4.55 eV with the supercell's settings. These values leave out spin–orbit coupling, which hardly changes the ground state's gap. Unless it is said below, a deep level stays put while those edges move, so its depth changes by that edge's shift.", "The formation energies and levels are from single points in our DFT code with r²SCAN, at the same k-point, on the structures that VASP relaxed: the perfect cell's and the defect's at charges of +2, +1, 0, −1 and −2. The elements' energies are our DFT code's too, as the chemical potentials are. The structures, the spins, the orbitals that decide which states count, the changes in the larger supercell and the relaxation that follows a capture are VASP's. So are r²SCAN's own gap and band edges above, and the energy by which the perfect crystal traps a carrier, which therefore compares only roughly with the energies here. Any other structure's energy is VASP's, plus the two codes' difference at the nearest of those charges.", "With r²SCAN, VASP also relaxed the states that are stable or nearly so in a larger supercell, of 144 atoms whose images lie 12.4 Å apart, and corrected them likewise. That changed their energies by +0.01 eV at +2, 0.00 eV at +1, 0.00 eV at 0, +0.01 eV at −1 and 0.00 eV at −2. The results include those changes, while the structures, the relaxation that follows a capture and any other state's energy are the first cell's. Counting from the valence-band top, the first cell alone gave (+2/+1) at 3.55 eV; (+1/0) at 4.07 eV; (0/−1) at 5.27 eV; (−1/−2) at 5.51 eV.", "At a charge of +2, its 3 nearest Hf (at first 2.04 to 2.14 Å away) move about 0.25 Å outwards. At a charge of +1, with one unpaired electron and 72% of the atoms' spin on three Hf, its 3 nearest Hf (at first 2.04 to 2.14 Å away) move about 0.1 Å outwards. At a charge of 0, its 3 nearest Hf (at first 2.04 to 2.14 Å away) move by under 0.05 Å on average. At a charge of −1, with one unpaired electron and 47% of the atoms' spin on one Hf, its 3 nearest Hf (at first 2.04 to 2.14 Å away) move about 0.1 Å inwards. At a charge of −2, its 3 nearest Hf (at first 2.04 to 2.14 Å away) move about 0.15 Å inwards.", "At a charge of +1 the defect can capture a hole from the valence-band top, which frees 3.54 eV. The energy that the atoms then give to phonons is too sensitive to the small forces that were left on the initial structure, so it isn't given, and nor is what follows from it. Any error in HSE06's gap passes into these energies. The hole is taken from its band's edge, though by this method it first traps itself in this crystal, by 0.40 eV, which would lower the zero-phonon line by as much.", "That near the conduction-band bottom, and at so high a charge, (−1/−2) may not lie in the gap at all, given the error of the correction for the cell's size.", "The levels on the other site are only for information, and are from r²SCAN's energies in the first supercell, counted from HSE06's valence-band top. On O1 it costs 0.64 eV more in mid-gap, and has (+2/+1) at 3.26 eV; (+1/0) at 3.63 eV; (0/−1) at 5.15 eV; (−1/−2) at 5.52 eV; (−2/−3) at 5.59 eV. Another site is within 0.1 eV of the cheapest somewhere in the gap, and its donor and deepest levels may differ from the reported site's by over 0.25 eV, so the real crystal may have both sites' levels.", "O₂ is taken as no richer than at 1000 K and 1 bar, and all else is at 0 K. With the Fermi level less than 3.21 eV above the valence-band top its energy is below zero, so it would form until it had pushed the Fermi level back.", "The level (0/−1) lies inside r²SCAN's own conduction band, and would leave the gap if it moved with that edge to HSE06's. The level (−1/−2) lies inside r²SCAN's own conduction band, and would leave the gap if it moved with that edge to HSE06's. The charge −1 is stable by only 0.11 eV, which is within this method's error, so it may not be stable at all. An element's sites are numbered in the order in which the structure lists them. HSE06 often makes so wide a gap too narrow, by a few tenths of an eV or, in the widest, by over 2 eV, so levels may lie further from one edge or both than is given, and one just inside the true gap may be missed. The edges' error also passes into the formation energies of charged states, and of those with a shallow or localised carrier."]}, "run_times": {"this_property": ["Our DFT code, r²SCAN single point, 7 runs: from 15 s (12 atoms, 72 k-points) to 2.7 min (71 atoms, 1 k-point, spin-polarised, charged cell) on 4 vCPUs (Intel Xeon), summing to 9.1 min.", "Our DFT code, HSE06 single point with band energies (12 atoms, 40 k-points, bands at 5 k-points): 63 s on 16 vCPUs (Intel Xeon).", "Our DFT code, r²SCAN single point with band energies (12 atoms, 126 k-points, bands at 4 k-points): 15 s on 4 vCPUs (Intel Xeon).", "Our DFT code, r²SCAN DFPT Γ-point phonons, permittivity and Born charges with their ground state (12 atoms, 72 k-points, further k-points of its own for the field's response): 29 s on 16 vCPUs (Intel Xeon).", "pydefect, finite-size charge corrections, 37 runs: 2 to 5 s each on 4 vCPUs (AMD EPYC), summing to 1.8 min.", "Its runs, timed or not, include those on the perfect crystal, and any on an element, but not those behind its hull of competing phases."]}}